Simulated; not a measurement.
{"formula": "ZrTiInAl", "space_group": "P4mm", "property": "relaxed structure and formation energy", "method": {"name": "r²SCAN", "program": "our DFT code", "known_error": "On alloys and other crystals with few anions or none in our tests, it missed measured formation enthalpies by 0.05 eV per atom and volumes by 1.5% on average. Its competing phases and elements may have used any of our builds. Put on one zero, their energies agreed within 0.13 meV per atom in nine of ten, but about one magnetic run in fifty ended in another state."}, "notes": ["A learned potential took the relaxation's first steps, and DFT finished it. No distortion of lower symmetry was looked for, except any that an order of spins or orbitals brings, so the crystal may be unstable against one.", "The hull is built from a list of measured and predicted phases of these elements, in the same method. Most of those were relaxed by a learned potential and then loosely by DFT, which in a few left the potential's cell as it was.", "In our tests the cohesive energies of 22 transition metals missed by 0.4 eV per atom on average, and a compound carries its elements' errors in proportion.", "The states at the Fermi level are averaged over about 0.1 eV.", "Our list of phases has no other structure of this formula, so none was compared."], "caution": "Some of these results are doubtful; see the notes after them.", "structure": {"cell": {"a": 2.99, "c": 8.518}, "sites": [["Zr", "1a", 0, 0, 0], ["Ti", "1a", 0, 0, 0.4616], ["In", "1b", 0.5, 0.5, 0.7184], ["Al", "1b", 0.5, 0.5, 0.2439]], "relaxed_in": "r²SCAN", "before_relaxation": {"source": "a calculated one from the Alexandria database", "space_group": "P4mm", "cell": {"a": 3.001, "c": 8.545}, "sites": [["Zr", "1a", 0, 0, 0], ["Ti", "1a", 0, 0, 0.4575], ["In", "1b", 0.5, 0.5, 0.7166], ["Al", "1b", 0.5, 0.5, 0.2418]]}}, "values": {"formation_energy_eV_per_atom": -0.393, "energy_above_hull_meV_per_atom": 46, "cohesive_energy_eV_per_atom": 4.48, "band_gap_eV": 0.0, "states_at_fermi_level_per_eV_per_atom": 0.72, "unenhanced_sommerfeld_coefficient_mJ_per_K2_per_mol_of_atoms": 1.69, "density_g_per_cm3": 6.13, "volume_Å3_per_atom": 19.03, "magnetic_order": "antiferromagnetic", "kind_of_order_is_decided_in_this_method": false, "net_moment_μB_per_formula_unit": 0.0, "dimensions_of_bonding": 3, "is_polar": true, "nearest_neighbours_Å": {"Ti–Al": 2.81, "Zr–Al": 2.96, "In–In": 2.99}, "neighbours": {"Zr": "4 Al at 2.96 Å, 4 Zr at 2.99 Å and 4 In at 3.20 Å [cuboctahedron]", "Ti": "4 Al at 2.81 Å, 4 Ti at 2.99 Å and 4 In at 3.04 Å [cuboctahedron]", "In": "4 In at 2.99 Å, 4 Ti at 3.04 Å and 4 Zr at 3.20 Å [cuboctahedron]", "Al": "4 Ti at 2.81 Å, 4 Zr at 2.96 Å and 4 Al at 2.99 Å [cuboctahedron]"}, "shortest_distances_of_other_pairs_Å": {"Zr–Ti": 3.93}, "lowest_mixture_of_other_formulas": [{"formula": "TiAl", "space_group": "P4/mmm", "share_of_atoms": 0.5, "formation_energy_eV_per_atom": -0.444, "structure_is_from": "the Materials Project"}, {"formula": "ZrIn", "space_group": "P4/mmm", "share_of_atoms": 0.5, "formation_energy_eV_per_atom": -0.434, "structure_is_from": "the Materials Project"}], "energy_above_that_mixture_meV_per_atom": 46}, "repeats": [{"of": "relaxation and ground state", "report": ["VASP relaxed ZrTiInAl again in r²SCAN, from our DFT code's structure and magnetic order, with VASP's own PAW files and energies of the elements. Our DFT code's values are in brackets.", "It has space group P4mm, with a = 2.991 Å (2.990 Å), c = 8.524 Å (8.518 Å), and no atom shifted by more than 0.004 Å within the cell.", "Formation energy: −0.393 eV per atom (−0.393).", "Volume: 19.06 Å³ per atom (19.03).", "Gap: 0.00 eV (0.00).", "Largest site moment: 0.30 μB (0.27).", "The repeat ended in the magnetic order that it was started in.", "The repeat started only from the ground state's magnetic order, so it doesn't test which order is lowest."], "run_times": {"this_calculation": ["The learned potential PET-OMat, finite-difference Hessian to precondition DFT's relaxation (8 atoms): 9 s on 4 vCPUs (Intel Xeon)."]}}], "notes_on_the_results": {"notes": ["The formation energy is relative to ω-Zr (lower in r²SCAN than its usual form), ω-Ti (lower in r²SCAN than its usual form), tetragonal In and fcc Al.", "The magnetic order is undecided, since the lowest states are too close to rank with confidence. Only some starts reach its moments, and DFT often gives such a metal moments that the real one lacks, so this one's may not be real."]}, "run_times": {"relaxation_and_ground_state": ["The learned potential PET-MAD, first guess at the structure, which DFT may not use (4 atoms): 14 s on 4 vCPUs (Intel Xeon).", "Our DFT code, r²SCAN single point, 14 runs: from 7 s (4 atoms, 392 k-points, light settings) to 42 s (16 atoms, 121 k-points, spin-polarised, light settings) on 4 vCPUs (AMD EPYC), summing to 3.7 min.", "Our DFT code, r²SCAN single point, 2 runs (8 atoms, 1,600 k-points, spin-polarised): 19 to 36 s each on 16 vCPUs (AMD EPYC).", "Our DFT code, r²SCAN relaxation, 2 runs (4 atoms, 486 k-points, spin-polarised, 4 steps): 19 to 20 s each on 4 vCPUs (AMD EPYC).", "Our DFT code, r²SCAN relaxation, 2 runs (4 atoms): 14 s (2,890 k-points, 5 steps) and 15 s (3,200 k-points, 4 steps) on 16 vCPUs (AMD EPYC).", "Our DFT code, r²SCAN single point with band energies (8 atoms, 1,600 k-points, bands at 157 k-points, spin-polarised): 26 s on 16 vCPUs (AMD EPYC).", "Together these used 48 vCPU-minutes."]}}